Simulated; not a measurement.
{"formula": "CoNi2Ga4", "space_group": "I4/mmm", "property": "magnetic ground state among collinear orders", "method": {"name": "r²SCAN", "program": "dft", "known_error": "On metals of V to Ni other than oxides and halides in our tests, it told rightly whether a magnet has a net moment or is an antiferromagnet in 82 of 96, made strong magnets' net moments 14% too large on average, and gave moments to 13 of 22 that have no magnetic order. Its competing phases and elements may have used any of our builds. Put on one zero, their energies agreed within 0.13 meV per atom in nine of ten, but about one magnetic run in fifty ended in another state."}, "notes": ["The moments are spins alone, and a site's is that within a sphere whose radius is about 0.4 of its atom's shortest bond.", "Moments that are too large can reverse the polarisation's sign, as they do in iron.", "r²SCAN puts the magnetic metals Cr, Fe and Co too low in energy beside many of their compounds, so one that has been made can seem unstable, most of all where that element is among its competing phases.", "In our tests r²SCAN made most magnetic metals' net moments too large, a few by over half. A weak moment can be several times too large, and even a large one may not be real."], "caution": "Some of these results are doubtful; see the notes after them.", "values": {"magnetic_order": "ferromagnetic", "kind_of_order_is_decided_in_this_method": true, "net_moment_μB_per_formula_unit": 1.18, "magnetisation_T": 0.15, "site_moments_μB": {"Co": 1.07, "Ni": 0.07}, "spin_polarisation_at_fermi_level_percent": -13, "list_of_orders": [{"order": "parallel spins", "energy_meV_per_magnetic_atom": 0}, {"order": "spins opposed in half of the Co–Co pairs at 4.93 Å, none at 5.61 Å and all at 5.86 Å", "energy_meV_per_magnetic_atom": 12.2}, {"order": "spins opposed in all of the Co–Co pairs at 4.93 Å, none at 5.61 Å and none at 5.86 Å", "energy_meV_per_magnetic_atom": 12.7}, {"order": "spins opposed in half of the Co–Co pairs at 4.93 Å, half at 5.61 Å and all at 5.86 Å", "energy_meV_per_magnetic_atom": 40}]}, "structure": {"cell": {"a": 5.611, "c": 5.864}, "sites": [["Co", "2a", 0, 0, 0], ["Ni", "4c", 0, 0.5, 0], ["Ga", "8f", 0.25, 0.25, 0.25]], "relaxed_in": "r²SCAN", "starting_structure": "a calculated one from the Alexandria database"}, "ground_state": {"method": "r²SCAN", "program": "dft", "energy_above_hull_meV_per_atom": 84}, "notes_on_the_results": {"notes": ["By their coarse meshes of k-points, the list's energies can be several meV off.", "The polarisation is averaged over about 0.1 eV, and is negative since it favours the minority spin.", "This is the lowest state found from seven collinear starts. The list's distances and energies, per Co, are from rougher runs with fewer k-points, on the structure relaxed from parallel spins. With the full k-points, and relaxed only where that promised a gain, the best other state (spins opposed in all of the pairs at 4.93 Å, none at 5.61 Å and none at 5.86 Å) lies 12.5 meV per Co higher. The list leaves out further states, from +51 up."]}}